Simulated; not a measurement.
{"fragment": "BH2", "formula": "BH2", "face": "Mo(111)", "about": "Part of a network of reactions for the thermal atomic layer deposition of Mo on itself. The slab was cut from the crystal at rev-vdW-DF2's lattice (a = 3.149 Å), and is 9.7 Å thick, with its lowest 50% of atoms held. In rev-vdW-DF2 its surface energy is 8% above that of the lowest face that was tried, (110). In rev-vdW-DF2's tests of this slab with Cl, CO and an adatom, a finer k-mesh than the energies' moved an energy of adsorption by up to 0.03 eV (1.5%), a wider cell (where the site was the same) by 0.010 eV (0.6%), and more held layers by 0.06 eV (3.7%), where the percentages are of those energies' mean size.", "method": "Plane-wave PAW DFT. rev-vdW-DF2 made the structures and vibrations, from starts that learned potentials proposed, and r²SCAN+rVV10, optB88-vdW and RPBE are single points on those structures. optB88-vdW is close kin to rev-vdW-DF2, so their agreement shows little, and RPBE has no dispersion, so it binds large fragments too weakly. A star marks what is adsorbed. Each fragment is alone in its cell on a clean face, where a film that grows is crowded and rough. Energies are electronic, with no zero-point energy unless they say so. The slab is Mo84, with its lowest 42 atoms held, in a cell of 1.20 nm² by 25 Å, with a dipole correction. Its k-mesh is 2×2 shifted for structures and 3×3 shifted for energies, which are extrapolated from a Gaussian smearing of 0.2 eV. Each energy had a search for lower electronic states. rev-vdW-DF2's also tested for a magnet, and the other methods have spin only where it found one. Free molecules and solids were relaxed in rev-vdW-DF2 too, in cells and meshes of their own, and each method has one cutoff for them and the slab. Atoms count as bonded within 1.22 times the sum of their covalent radii plus 0.1 Å, and hollows of different stacking aren't told apart. Wavenumbers are with the slab held still, so by the reduced mass the stretch of a bond to one of its atoms is too low, by up to about half where that atom is much the lighter.", "search": "The learned potential PET-MAD relaxed 32 starts, which were made by docking it at random sites. It then tried 16 changes to the lowest. Another learned potential relaxed 96 more starts. DFT relaxed 2 of the proposed structures.", "known_errors": ["Against 9 binding energies of H, O and small molecules on Ru, Rh and Ir, derived from measurements, the mean absolute error was 0.33 eV (29% of the mean size) in rev-vdW-DF2, 0.49 (43%) in r²SCAN+rVV10, 0.33 (29%) in optB88-vdW and 0.29 (25%) in RPBE. In rev-vdW-DF2, all of them were too strong. RPBE's error is mostly that of NH₃ and two alkanes, which it binds too weakly or not at all. In rev-vdW-DF2, 7 differences between them of over 0.2 eV (0.61 on average) were 25% off, and 100% had the right sign. So rev-vdW-DF2 missed our pass mark (0.2 eV and 25%, with differences under 50% off and 85% right in sign). Trends between faces are barely tested. No measured case had a halogen, a precursor or a large ligand, or was on Mo or a compound.", "A random 75 early fragments were searched again, about three times as hard and from another seed. In rev-vdW-DF2 that found a state over 0.1 eV lower (3% of a mean formation energy) in 6 of them, by at most 0.8 eV. The larger ones among them had had about 50 to 65 starts on PET-MAD, where later ones have 112."], "formation_energy_eV": {"reaction": "BH3(g) → BH2* + 0.5 H2(g)", "rev-vdW-DF2": -2.52, "r²SCAN+rVV10": -2.73, "optB88-vdW": -2.32, "RPBE": -2.1, "range": "0.63 eV, 26% of their mean size (0.41 eV without RPBE)", "signs": "agree"}, "in_rev-vdW-DF2": {"bonded": "B to 4 Mo; H to 1 Mo (×2)", "bonds_to_the_slab_Å": {"B1–Mo(s)": [2.32, 2.33, 2.33, 2.38], "H2–Mo(s)": [1.97], "H3–Mo(s)": [1.97]}, "own_bonds_Å": {"B1–H2": 1.28, "B1–H3": 1.28}, "bader_charge_e": -0.78, "bader_charges_e": {"B1": 0.33, "H2": -0.56, "H3": -0.56}, "work_function_eV": {"clean": 4.27, "with_it": 4.28}, "d_band_centre_of_the_bonded_atoms_when_clean_eV": -0.17, "largest_move_of_a_slab_atom_Å": 0.09, "wavenumbers_cm-1": "206 414 446 464 532 987 1356 1916 1928", "structure_Å": "B1 0.00 0.00 0.69; H2 -0.95 -0.26 1.51; H3 0.91 0.40 1.51; Mo(s) -0.23 0.69 -1.52; Mo(s) 0.63 -1.81 -0.72; Mo(s) 2.23 0.21 0.07; Mo(s) -1.87 -1.22 0.06"}, "run_times": ["a search for a fragment's poses with the learned potential PET-MAD (87 atoms): 96 s on 16 vCPUs (AMD EPYC).", "relaxations with a learned potential, and not DFT (87 atoms): 11 s on one shared H100.", "rev-vdW-DF2 relaxation of a slab, 3 runs (84 to 87 atoms): 71 to 356 s each on 16 vCPUs (AMD EPYC, Intel Xeon).", "rev-vdW-DF2 single point on a slab, with a search for lower electronic states, 3 runs (84 to 87 atoms): 55 to 988 s each on 16 vCPUs (AMD EPYC, Intel Xeon).", "r²SCAN+rVV10 single point on a slab, with a search for lower electronic states, 2 runs (84 to 87 atoms): 183 to 202 s each on 16 vCPUs (AMD EPYC).", "optB88-vdW single point on a slab, with a search for lower electronic states, 2 runs (84 to 87 atoms): 81 to 93 s each on 16 vCPUs (AMD EPYC, Intel Xeon).", "RPBE single point on a slab, with a search for lower electronic states, 2 runs (84 to 87 atoms): 77 to 168 s each on 16 vCPUs (AMD EPYC, Intel Xeon).", "rev-vdW-DF2 force constants of an adsorbate by finite differences in the DFT code (87 atoms): 531 s on 16 vCPUs (AMD EPYC)."]}